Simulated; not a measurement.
{"formula": "CrP2", "space_group": "C2/m", "property": "orbital make-up of the electronic states", "method": {"name": "r²SCAN, with Löwdin's projections of the states", "program": "our DFT code", "known_error": "In our tests on 61 crystals, our DFT code and VASP agreed within 0.05 eV on a centre and 1 point on a share nine times in ten, but another choice of orbitals often changes a share by 10 to 60% of itself, and typically moves a centre by 0.1 eV, or by 0.3 for an early metal's d and 0.7 for a metal's p."}, "notes": ["Our DFT code projects the states on free atoms' orbitals, made orthogonal by Löwdin's method, and our own script averages over energy, so counts and shares are approximate.", "A shell's centre is the mean energy of the middle 80% of its filled states, over all its element's atoms, and its marks are the means around their 10% and 90% points. Its count includes its share of the bonds, so a formally empty shell has one too.", "Energies are from the Fermi level, and states are counted down to −17 eV. A shell may have gaps between its marks, so its centre is a mean and needn't be a level. Weight in a distant band can pull a mark far out, and the centre too.", "Densities of states are of both spins, and are converged to about 5%, except beside narrow peaks and in dips. Those at the Fermi level are averaged over about 0.1 eV, so beside a steep edge they take in its tail.", "The rest of the states lies in shells that aren't named, such as most elements' outer s, or in no orbital, as between the atoms. Most metals' empty p shells aren't projected on, so their neighbours' counts and shares take in part of that weight.", "The remaining notes are on the crystal's structure and ground state.", "The measured crystal that matches it was made under high pressure, and may be only metastable at normal pressure.", "A real form can lie above another if it is made at high pressure or temperature. DFT can also misrank two forms, as r²SCAN puts rutile above anatase, and hcp Co above bcc.", "r²SCAN puts the magnetic metals Cr, Fe and Co too low in energy beside many of their compounds, so one that has been made can seem unstable, most of all where that element is among its competing phases."], "caution": "The crystal's structure or ground state is in some doubt; see the notes after the results.", "values": {"filled_shells": {"Cr 3d": {"electrons_per_atom": 5.5, "centre_eV": -2.72, "lower_mark_eV": -7.2, "upper_mark_eV": -0.6}, "P 3p": {"electrons_per_atom": 3.3, "centre_eV": -5.05, "lower_mark_eV": -10.5, "upper_mark_eV": -2.1}}, "states_at_the_fermi_level_per_eV_per_atom": 0.2, "mean_states_per_eV_per_atom_in_ranges_from_the_fermi_level": {"−1.5 to 0 eV": 0.35, "−0.3 to 0 eV": 0.24, "0 to 0.3 eV": 0.18, "0 to 1.5 eV": 0.54}, "shares_at_the_fermi_level_percent": {"Cr 3d": 71, "P 3p": 20, "the rest": 8}, "states_at_the_fermi_level_per_eV_per_atom_of_its_element": {"Cr 3d": 0.43, "P 3p": 0.062}}, "structure": {"cell": {"a": 8.132, "b": 3.008, "c": 7.054, "beta": 119.44}, "sites": [["Cr", "4i", 0.1578, 0, 0.2047], ["P", "4i", 0.1447, 0, 0.5289], ["P", "4i", 0.3985, 0, 0.0963]], "relaxed_in": "r²SCAN", "starting_structure": "a measured one from the Crystallography Open Database"}, "ground_state": {"method": "r²SCAN", "program": "our DFT code", "energy_above_hull_meV_per_atom": 79, "magnetic_order": "none"}, "notes_on_the_results": {"notes": ["Within 1.5 eV of the Fermi level the density of states, per eV and atom and averaged over about 0.1 eV, is highest (0.94) at +1.10 eV. Within 1.5 eV of the Fermi level it is lowest (0.17) at +0.20 eV.", "The remaining notes are on the crystal's structure and ground state.", "Another structure of this formula, one built by analogy with a form of CrSb₂, in space group Pnnm, lies 68 meV per atom below the crystal."]}, "run_times": {"this_property": ["Our DFT code, r²SCAN single point with density of states (6 atoms, 13×13×13 k-mesh, 24×24×24 k-mesh for the density of states): 33 s on 16 vCPUs (AMD EPYC)."]}}